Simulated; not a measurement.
{"title": "On fluorinated rutile SnO₂(110), with 9.3 F per nm², one Sn atom takes 4 CF₃COO in exchange for the surface's halide", "sort": "ligand exchange", "process": "A model of a step in thermal atomic layer etching. Materials and reagents are varied systematically, so this pair needn't be a known or workable etch.", "surface": "fluorinated rutile SnO₂(110), with 9.3 F per nm². The reacting atom is one of the top Sn atoms, chosen for its bonds to F. It starts with 5 O and 1 F as neighbours, of which 1 F is terminal.", "notation": "Each energy is that of its equation's right side less the left, so it's negative where energy is released. What isn't in square brackets is a gas.", "series": [{"series": "On fluorides and fluorinated surfaces, a metal atom takes 4 CF₃COO in exchange for the surface's halide", "what_changes": "the surface", "here": "fluorinated rutile SnO₂(110), with 9.3 F per nm²"}, {"series": "On fluorinated rutile SnO₂(110), with 9.3 F per nm², one Sn atom takes 4 of an anionic ligand in exchange for the surface's halide", "what_changes": "the ligand", "here": "CF₃COO"}, {"series": "On fluorinated rutile SnO₂(110), with 9.3 F per nm², one Sn atom takes one CF₃COO after another", "what_changes": "their number", "here": 4}, {"series": "On fluorides and fluorinated surfaces, a metal atom takes as many CF₃COO as its valence", "what_changes": "the surface", "here": "fluorinated rutile SnO₂(110), with 9.3 F per nm²"}], "method": {"slab": "The slab was cut from the bulk crystal, with 4 trilayers, of which the lowest 2 are held. Some of the top layer's O were each exchanged for two F, at places that were sought with the learned potential PET-MAD and ranked in r²SCAN+rVV10. Its back has the same ending, which is held too. For this record DFT relaxed all but the 78 held atoms of the slab's 156 (Sn₄₈O₈₄F₂₄), in a periodic cell of 11.71 by 11.71 Å at 70° (1.29 nm²) that is 35 Å high.", "dft": "Plane-wave PAW DFT in our DFT code, with a cutoff of 570 eV (around which the plane waves fade out), the Γ point alone, Gaussian smearing of 0.02 eV and a dipole correction. Each gas is one molecule in a box, at the same cutoff. Structures were converged on r²SCAN+rVV10's own forces, to 0.03 eV/Å unless a doubt says otherwise, by our optimiser, in which a learned potential only chooses the next point. Each energy is then a single point with a search for lower electronic states, magnetic ones included. The values in HSE06-D3(BJ), rev-vdW-DF2, RPBE and ωB97M-V are such single points on r²SCAN+rVV10's structures, and not those methods' own minima or saddles. RPBE has no dispersion term, so can put a state that dispersion binds, as it does a large adsorbed molecule, far too high.", "search": "Each changed surface was searched with the potential PET-MAD-S 1.6, learned from r²SCAN without spin, with D3(BJ) added, in 432 to 768 relaxations from random starts, short hot dynamics, ligands placed anew and hops of anions. Only forms in which every ligand is whole and bonded to the reacting atom, and no other metal atom has moved by over 1.6 Å, were counted. Those counts include a deeper search, from new starts and with more moves of anions, for the surface with 3 CF₃COO on its Sn atom and 3 F fewer, the surface with 4 CF₃COO on its Sn atom and 4 F fewer and the surface without its Sn atom and 4 F. The vacancy was also searched without the limit on moves, which gained 0.1 eV at most. More starts were then made from these states' forms and their relatives' (with other ligands, or more or fewer, on this slab or a like one), and most were first relaxed and ranked with a second learned potential. Such a start led DFT to the given form of [the surface with 4 CF₃COO on its Sn atom and 4 F fewer]. This record's counts and times leave out that ranking, and the starts that weren't kept. Molecules' shapes and spins were searched with the learned potential OrbMol-v2. DFT relaxed the lowest one or few of each, and its own lowest is given. A lower form may exist."}, "known_errors": ["This sort missed our check against the temperatures at which chlorosilanes and TiCl₄ begin to etch fluoride powders, which tests only an order. Over 17 cases, the energy of an atom's whole removal from one flat face in r²SCAN+rVV10 put 28 of 38 like pairs (74%) in the measured order, where the mark was 75% and chance gives 50%. Those cases rest on seven slabs, and no other ligand or sort of surface was tested.", "A search with twice the effort and another seed led DFT to a form of one of the changed surfaces over 0.1 eV lower in 11 of 46 repeated cases (by up to 1.33 eV). Those repeats were made without any deeper search. On halides, slabs with 1.5 to 2.1 times the atoms changed 12 cases' energies by 0.076 eV on average (2.1% of their mean size), and by at most 0.22. VASP, on the same structures and where it found the same total moments, changed 26 cases' energies by 0.035 eV on average (1.3% of their mean size), and by at most 0.18. A finer k-mesh changed 24 cases' energies by 0.007 eV on average (0.2% of their mean size), and by at most 0.08.", "With two or more ligands on the atom, one search alone can miss a far lower form. ", "Molecules and crystals passed our check of the changes between like cases, against measured or tabulated enthalpies, which include the vibrations that these energies lack. r²SCAN+rVV10's mean errors, with their shares of the enthalpies' mean size, were 0.17 eV (5%) for 19 sublimations of halides, 0.10 eV (9%) for 13 gaseous dimers and adducts, 0.31 eV (33%) for 9 gas reactions that each exchange two to four F for Cl (half of it from InF₃ alone) and 0.33 eV (35%) for 4 reactions that form gaseous acetylacetonates. In the first two groups its values mostly lie above the enthalpies. On r²SCAN+rVV10's structures the four shares were 4, 8, 50 and 52% in HSE06-D3(BJ); 11, 10, 39 and 46% in rev-vdW-DF2; 43, 42, 41 and 53% in RPBE; 4, 5, 35 and 24% in ωB97M-V.", "Energies are electronic ones, extrapolated to no smearing, with no zero-point, thermal or entropy terms and no spin–orbit coupling. They hold for this slab and coverage, and the slab's size wasn't varied for this case.", "These are differences between minima. No barrier was calculated, nor any decomposition of the ligands, and each gas is the one written molecule, though some would condense or form larger ones."], "doubts": ["Binding on this face changes with the number of layers. On the bare slab, split water is bound about 0.1 eV (6%) more weakly than with five or six."], "values": [{"quantity": "energy to take up the last ligand from its acid", "definition": "[the surface with 3 CF₃COO on its Sn atom and 3 F fewer] + CF₃COOH → [the surface with 4 CF₃COO on its Sn atom and 4 F fewer] + HF", "eV": {"r²SCAN+rVV10": 0.66, "HSE06-D3(BJ)": 0.56, "rev-vdW-DF2": 0.75, "RPBE": 0.69}, "agreement": "The 3 methods with dispersion agree on the sign, and span 0.19 eV, or 29% of r²SCAN+rVV10's value. RPBE, without dispersion, has the same sign as r²SCAN+rVV10."}, {"quantity": "energy for the atom to leave with its ligands", "definition": "[the surface with 4 CF₃COO on its Sn atom and 4 F fewer] → [the surface without its Sn atom and 4 F] + Sn(CF₃COO)₄", "eV": {"r²SCAN+rVV10": 4.09, "HSE06-D3(BJ)": 3.97, "rev-vdW-DF2": 3.0, "RPBE": 0.36, "ωB97M-V": 4.34}, "agreement": "The 4 methods with dispersion agree on the sign, and span 1.34 eV, or 33% of r²SCAN+rVV10's value. RPBE, without dispersion, has the same sign as r²SCAN+rVV10."}, {"quantity": "energy for the atom to leave as its plain halide", "definition": "[the starting surface] → [the surface without its Sn atom and 4 F] + SnF₄", "eV": {"r²SCAN+rVV10": 5.96, "HSE06-D3(BJ)": 5.73, "rev-vdW-DF2": 4.69, "RPBE": 2.67, "ωB97M-V": 5.98}, "agreement": "The 4 methods with dispersion agree on the sign, and span 1.29 eV, or 22% of r²SCAN+rVV10's value. RPBE, without dispersion, has the same sign as r²SCAN+rVV10."}, {"quantity": "energy of the whole removal from this site", "definition": "[the starting surface] + 4 CF₃COOH → [the surface without its Sn atom and 4 F] + Sn(CF₃COO)₄ + 4 HF", "eV": {"r²SCAN+rVV10": 5.61, "HSE06-D3(BJ)": 5.64, "rev-vdW-DF2": 4.52, "RPBE": 3.27, "ωB97M-V": 5.8}, "agreement": "The 4 methods with dispersion agree on the sign, and span 1.28 eV, or 23% of r²SCAN+rVV10's value. RPBE, without dispersion, has the same sign as r²SCAN+rVV10."}], "notes": ["In the search for the surface with 3 CF₃COO on its Sn atom and 3 F fewer, the learned potential met a form 0.73 eV below its own lowest, in which a ligand was no longer bonded to the reacting atom, and which DFT didn't calculate. That form was passed over, so the state may be metastable.", "In the search for the surface with 4 CF₃COO on its Sn atom and 4 F fewer, the learned potential met a form 1.71 eV below the given one, in which a ligand was no longer bonded to the reacting atom, and which DFT didn't calculate. That form was passed over, so the state may be metastable.", "With 4 CF₃COO, 2 of the surface's own O have changed site. That state's energy includes this, on which the methods can differ much.", "With 4 CF₃COO, the Sn atom has moved 5.9 Å from its site, and is already partly removed."], "states": {"about": "All of these are r²SCAN+rVV10's, unless a key names another method. An atom's number is its place in the cell, and a bonded neighbour is any atom within about 1.3 times the sum of the covalent radii. A slab's gap and edges are those of the whole thin slab at its k-points, surface states and underside included, so they aren't the material's own. Where a molecule has no bound empty level, its LUMO is a state of its box. The dipole is the whole cell's, and is positive where its positive end is on top. Numbers differ from state to state. Positions are those of the reacting atom, its ligands and their bonded neighbours, or of the atoms around a vacancy, with the vacuum along +z.", "each": [{"state": "the starting surface", "formula": "Sn₄₈O₈₄F₂₄", "bonded_neighbours_Å": {"Sn139": "F151 1.90, O109 2.09, O123 2.09, O131 2.09, O127 2.09, O121 2.09"}, "bonds_that_tie_it_to_the_surface_Å": {"Sn139": [2.09, 2.09, 2.09, 2.09, 2.09]}, "bader_charges_e": {"Sn139": 2.65}, "gap_eV": {"r²SCAN+rVV10": 2.17, "HSE06-D3(BJ)": 3.29}, "band_edges_from_the_vacuum_eV": {"r²SCAN+rVV10": {"highest_filled": -9.93, "lowest_empty": -7.76}, "HSE06-D3(BJ)": {"highest_filled": -10.93, "lowest_empty": -7.64}}, "dipole_e_Å": -0.01, "positions_Å": "O109 7.16 0.92 16.07; O121 9.24 0.74 18.04; O123 6.62 -1.09 18.04; O127 5.08 1.10 18.04; O131 7.70 2.94 18.04; Sn139 7.16 0.92 18.15; F151 7.16 0.92 20.05"}, {"state": "the surface with 3 CF₃COO on its Sn atom and 3 F fewer", "formula": "Sn₄₈C₆O₉₀F₃₀", "other_starts_relaxed_by_dft_lie_higher_by_eV": [1.69, 1.69, 1.91], "bonded_neighbours_Å": {"Sn139": "O168 2.08, O131 2.18, O123 2.19, O121 2.19, O127 2.20, O167 2.21, O160 2.29"}, "bonds_that_tie_it_to_the_surface_Å": {"Sn139": [2.18, 2.19, 2.19, 2.2]}, "ligands'_bonds_to_metal_atoms_Å": ["CF₃COO: O154–Sn140 2.07, O160–Sn139 2.29", "CF₃COO: O161–Sn144 2.07, O167–Sn139 2.21", "CF₃COO: O168–Sn139 2.08"], "rise_from_its_starting_place_Å": 0.86, "bader_charges_e": {"Sn139": 2.59, "O154": -1.23, "O160": -1.21, "O161": -1.22, "O167": -1.23, "O168": -1.22, "O174": -1.2, "sum over the ligands": -1.97}, "gap_eV": {"r²SCAN+rVV10": 0.94, "HSE06-D3(BJ)": 1.94}, "dipole_e_Å": 0.4}, {"state": "the surface with 4 CF₃COO on its Sn atom and 4 F fewer", "formula": "Sn₄₈C₈O₉₂F₃₂", "other_starts_relaxed_by_dft_lie_higher_by_eV": [0.64, 1.11, 1.18, 1.55, 1.75, 1.76, 1.79], "bonded_neighbours_Å": {"Sn139": "O131 1.96, O153 2.05, O174 2.07, O173 2.08, O160 2.15, O166 2.18, C161 2.49"}, "bonds_that_tie_it_to_the_surface_Å": {"Sn139": [1.96]}, "ligands'_bonds_to_metal_atoms_Å": ["CF₃COO: O153–Sn139 2.05, O159–Sn144 2.25", "CF₃COO: O160–Sn139 2.15, C161–Sn139 2.49, O166–Sn139 2.18", "CF₃COO: O167–Sn141 2.12, O173–Sn139 2.08", "CF₃COO: O174–Sn139 2.07, O180–Sn140 2.16"], "rise_from_its_starting_place_Å": 3.11, "bader_charges_e": {"Sn139": 2.62, "O153": -1.25, "O159": -1.25, "O160": -1.18, "O166": -1.18, "O167": -1.28, "O173": -1.23, "O174": -1.25, "O180": -1.26, "sum over the ligands": -2.69}, "gap_eV": {"r²SCAN+rVV10": 1.79, "HSE06-D3(BJ)": 2.84}, "band_edges_from_the_vacuum_eV": {"r²SCAN+rVV10": {"highest_filled": -7.63, "lowest_empty": -5.84}, "HSE06-D3(BJ)": {"highest_filled": -8.54, "lowest_empty": -5.69}}, "dipole_e_Å": 1.38, "positions_Å": "O131 6.45 -3.90 19.31; Sn139 6.28 -4.06 21.26; Sn140 4.65 -1.05 18.10; Sn141 8.37 -6.39 18.04; Sn144 5.84 -8.36 18.10; O153 5.45 -5.90 21.63; C154 5.19 -7.03 21.10; C155 3.95 -7.72 21.74; F156 4.27 -8.11 22.98; F157 3.59 -8.78 21.04; F158 2.93 -6.87 21.81; O159 5.83 -7.63 20.23; O160 6.37 -3.59 23.35; C161 6.88 -2.47 23.08; C162 7.27 -1.52 24.23; F163 6.27 -1.42 25.09; F164 7.58 -0.32 23.77; F165 8.34 -2.04 24.85; O166 7.09 -2.13 21.88; O167 8.45 -6.40 20.16; C168 8.81 -5.74 21.15; C169 9.95 -6.31 22.03; F170 10.81 -7.02 21.32; F171 9.34 -7.14 22.91; F172 10.58 -5.37 22.71; O173 8.22 -4.73 21.64; O174 4.43 -3.16 21.34; C175 4.03 -1.97 21.11; C176 3.11 -1.40 22.21; F177 3.94 -0.91 23.16; F178 2.36 -0.40 21.76; F179 2.34 -2.32 22.78; O180 4.40 -1.17 20.24"}, {"state": "CF₃COOH", "formula": "C₂HO₂F₃", "bonded_neighbours_Å": {"H1": "O2 0.97"}, "bader_charges_e": {"H1": 0.61, "O8": -1.18}}, {"state": "HF", "formula": "HF", "bonded_neighbours_Å": {"H1": "F2 0.92"}, "bader_charges_e": {"H1": 0.72, "F2": -0.72}}, {"state": "the surface without its Sn atom and 4 F", "formula": "Sn₄₇O₈₄F₂₀", "other_starts_relaxed_by_dft_lie_higher_by_eV": [0.21, 0.46], "bonded_neighbours_Å": {"O109": "Sn85 1.97, Sn90 1.98", "O121": "Sn135 1.94, Sn143 1.95", "O131": "Sn136 1.94, Sn143 1.95", "O123": "Sn139 1.95, Sn133 1.95", "O127": "Sn139 1.95, Sn134 1.95", "Sn139": "O123 1.95, O127 1.95, O110 2.01, O126 2.16, O129 2.16", "Sn143": "O131 1.95, O121 1.95, O111 2.01, O122 2.11, O132 2.11", "Sn133": "O123 1.95, O128 2.04, O117 2.05, O115 2.06, F144 2.09, F149 2.15"}, "gap_eV": {"r²SCAN+rVV10": 1.68, "HSE06-D3(BJ)": 2.74}, "dipole_e_Å": 1.01, "positions_Å": "O109 7.17 0.92 16.01; O121 9.44 0.78 18.42; O123 6.51 -1.29 18.44; O127 4.86 1.07 18.44; O131 7.81 3.11 18.42; Sn133 7.75 -2.73 18.02; Sn139 4.66 -0.83 18.03; Sn143 9.67 2.67 18.02"}, {"state": "Sn(CF₃COO)₄", "formula": "SnC₈O₈F₁₂", "other_starts_relaxed_by_dft_lie_higher_by_eV": [0.0], "bonded_neighbours_Å": {"Sn1": "8 O at 2.17 to 2.24, C10 2.54, C17 2.54, C24 2.54, C3 2.54"}, "bader_charges_e": {"Sn1": 2.53, "O2": -1.18, "O8": -1.19, "O9": -1.19, "O15": -1.18, "O16": -1.19, "O22": -1.18, "O23": -1.18, "O29": -1.19}, "homo_lumo_gap_eV": {"r²SCAN+rVV10": 5.42, "HSE06-D3(BJ)": 6.62}, "positions_Å": "Sn1 10.86 9.48 9.58; O2 8.66 9.09 9.38; C3 8.47 9.93 10.28; C4 7.05 10.26 10.77; F5 6.13 9.60 10.08; F6 6.82 11.57 10.66; F7 6.94 9.91 12.06; O8 9.43 10.55 10.81; O9 10.50 10.82 7.91; C10 11.29 11.68 8.40; C11 11.49 12.99 7.62; F12 10.32 13.59 7.43; F13 12.02 12.71 6.42; F14 12.30 13.82 8.26; O15 11.87 11.48 9.48; O16 12.73 8.79 8.71; C17 12.11 7.99 7.94; C18 12.94 7.13 6.98; F19 13.62 7.93 6.15; F20 13.80 6.39 7.67; F21 12.16 6.33 6.26; O22 10.86 7.92 7.97; O23 12.05 9.43 11.48; C24 11.58 8.30 11.71; C25 11.95 7.52 12.98; F26 10.85 7.35 13.72; F27 12.85 8.18 13.70; F28 12.45 6.33 12.65; O29 10.78 7.75 10.89"}, {"state": "SnF₄", "formula": "SnF₄", "bonded_neighbours_Å": {"Sn1": "F5 1.88, F4 1.88, F2 1.88, F3 1.88"}, "bader_charges_e": {"Sn1": 2.72, "F5": -0.68}}]}, "run_times": ["r²SCAN+rVV10 relaxation in our DFT code, with the learned potential PET-MAD choosing the steps, 18 runs (151 to 180 atoms): 72 to 491 s each on 16 vCPUs (AMD EPYC, AMD EPYC 9755, Intel Xeon, Intel Xeon 6975P-C).", "r²SCAN+rVV10 single point in our DFT code, with a search for lower electronic states, 18 runs (151 to 180 atoms): 98 to 418 s each on 16 vCPUs (AMD EPYC, AMD EPYC 9755, Intel Xeon).", "search for low forms with the learned potential PET-MAD and D3(BJ), 11 runs (151 to 180 atoms): 1,591 to 5,797 s each on 16 vCPUs (AMD EPYC, Intel Xeon).", "search for low forms with the learned potential PET-MAD and D3(BJ) (156 atoms): 2,001 s on 32 vCPUs (Intel Xeon).", "rev-vdW-DF2 single point in our DFT code, with a search for lower electronic states, 5 runs (151 to 180 atoms): 67 to 197 s each on 16 vCPUs (AMD EPYC, AMD EPYC 9755, Intel Xeon).", "RPBE single point in our DFT code, with a search for lower electronic states, 5 runs (151 to 180 atoms): 55 to 127 s each on 16 vCPUs (AMD EPYC, AMD EPYC 9755, Intel Xeon).", "HSE06-D3(BJ) single point in our DFT code, with a search for lower electronic states (156 atoms): 15 s on one H200.", "ωB97M-V single point in our DFT code, with a search for lower electronic states (156 atoms): 35 s on one H200.", "HSE06-D3(BJ) single point in our DFT code, with a search for lower electronic states, 2 runs (174 to 180 atoms): 21 to 22 s each on one H100.", "ωB97M-V single point in our DFT code, with a search for lower electronic states (180 atoms): 46 s on one H100.", "search for a molecule's low forms with the learned potential OrbMol-v2, 4 runs (2 to 29 atoms): 13 to 210 s each on 8 vCPUs (AMD EPYC).", "r²SCAN+rVV10 relaxation of a molecule in our DFT code, with the learned potential OrbMol-v2 choosing the steps, 5 runs (2 to 29 atoms): 12 to 206 s each on 16 vCPUs (AMD EPYC, Intel Xeon).", "r²SCAN+rVV10 single point of a molecule in our DFT code, with a search for lower electronic states, 3 runs (2 to 8 atoms): 32 to 38 s each on 8 vCPUs (AMD EPYC).", "rev-vdW-DF2 single point of a molecule in our DFT code, with a search for lower electronic states, 3 runs (2 to 8 atoms): 18 to 27 s each on 8 vCPUs (AMD EPYC).", "RPBE single point of a molecule in our DFT code, with a search for lower electronic states, 3 runs (2 to 8 atoms): 9 to 14 s each on 8 vCPUs (AMD EPYC).", "HSE06-D3(BJ) single point of a molecule in our DFT code, with a search for lower electronic states, 2 runs (5 to 8 atoms): 10 to 15 s each on one H200.", "ωB97M-V single point of a molecule in our DFT code, with a search for lower electronic states, 2 runs (5 to 8 atoms): 13 to 19 s each on one H200.", "HSE06-D3(BJ) single point of a molecule in our DFT code, with a search for lower electronic states (2 atoms): 19 s on 8 vCPUs (AMD EPYC).", "ωB97M-V single point of a molecule in our DFT code, with a search for lower electronic states (2 atoms): 66 s on 8 vCPUs (AMD EPYC).", "HSE06-D3(BJ) single point in our DFT code, with a search for lower electronic states, 2 runs (151 atoms): 732 to 964 s each on 16 vCPUs (AMD EPYC, Intel Xeon).", "ωB97M-V single point in our DFT code, with a search for lower electronic states, 2 runs (151 atoms): 1,204 to 1,850 s each on 16 vCPUs (AMD EPYC, Intel Xeon).", "r²SCAN+rVV10 single point of a molecule in our DFT code, with a search for lower electronic states, 2 runs (29 atoms): 147 to 184 s each on 16 vCPUs (Intel Xeon).", "rev-vdW-DF2 single point of a molecule in our DFT code, with a search for lower electronic states (29 atoms): 63 s on 16 vCPUs (AMD EPYC).", "RPBE single point of a molecule in our DFT code, with a search for lower electronic states (29 atoms): 64 s on 16 vCPUs (Intel Xeon).", "HSE06-D3(BJ) single point of a molecule in our DFT code, with a search for lower electronic states (29 atoms): 161 s on 16 vCPUs (AMD EPYC).", "ωB97M-V single point of a molecule in our DFT code, with a search for lower electronic states (29 atoms): 288 s on 16 vCPUs (AMD EPYC)."]}